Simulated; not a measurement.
{"formula": "Ru2Si3", "space_group": "Pbcn", "property": "vacancy", "of": {"defect": "Ru vacancy", "site": ["Ru", "4c", 0, 0.0399, 0.25], "charge": 0}, "method": {"name": "r²SCAN supercell, relaxed in a fixed cell", "program": "dft", "known_error": "In 25 pure metals the vacancy's energy was 0.3 eV from the measured one on average and up to 1.1 eV off, and five vacancies other than O's in compounds with a gap were 0.2 to 1.1 eV too low; no alloy or metallic compound was checked, and of magnetic compounds only two oxides, whose O vacancies were 0.3 and 0.9 eV too high."}, "notes": ["It is in a supercell of 80 atoms that repeats every 10.5 Å.", "In the compound the chemical potential of Ru is at most its element's, and wherever it is lower, the vacancy costs less by as much.", "Only the neutral defect was calculated, though in a crystal with a gap a charged one may cost less.", "An element's sites are numbered in the order in which the structure lists them.", "The remaining notes are on the crystal's structure and ground state.", "In an intermetallic compound, boride, carbide or silicide of a transition metal, the gap in r²SCAN can be too wide as well as too narrow."], "caution": "The crystal's structure or ground state is in some doubt; see the notes after the results.", "values": {"formation_energy_with_its_atom_put_in_its_element_eV": 3.71, "the_same_with_no_atom_moved_eV": 4.32, "element_as": "hcp Ru (space group P6_3/mmc)", "change_of_net_moment_muB": 0.0}, "structure": {"cell": {"a": 11.084, "b": 8.946, "c": 5.536}, "sites": [["Ru", "4c", 0, 0.0399, 0.25], ["Ru", "4c", 0, 0.5761, 0.25], ["Ru", "8d", 0.2456, 0.1877, 0.2372], ["Si", "8d", 0.0739, 0.2062, 0.9428], ["Si", "8d", 0.1328, 0.3972, 0.3964], ["Si", "8d", 0.1792, 0.0631, 0.5869]], "relaxed_in": "r²SCAN", "starting_structure": "a calculated one from the Materials Project"}, "ground_state": {"method": "r²SCAN", "program": "dft", "energy_above_hull_meV_per_atom": 0, "magnetic_order": "none"}, "notes_on_the_results": {"notes": ["Of the sites that DFT relaxed, the cheapest is Ru1.", "Relaxing moves the nearest atoms: 8 Si by between 0.25 Å inwards and 0.01 Å outwards.", "The crystal's gap in r²SCAN is 0.66 eV, and the vacancy leaves 2.0 empty states in it, about 0.4 eV above the valence band (from 0.0 to 0.6 eV in this cell).", "A learned potential (PET-OMat) gave DFT its first guesses, and found no other low minimum by pushing the atoms around this vacancy. Also relaxed: Ru2, 0.15 eV higher (its largest move is Si's 0.44 Å and its shortest new contact is Si–Si at 2.57 Å); Ru3, 0.53 eV higher (its largest move is Si's 0.49 Å and its shortest new contact is Si–Si at 2.74 Å).", "The remaining notes are on the crystal's structure and ground state.", "Learned potentials relaxed some other structures of this formula and put them higher, and DFT didn't calculate them, so one may still be lower."]}, "run_times": {"this_property": ["The learned potential PET-OMat, relaxations of a supercell with a vacancy (79 atoms, 3 defect positions): 1.8 min on 16 vCPUs (AMD EPYC).", "r²SCAN relaxation in a fixed cell, 6 runs (8 k-points): from 39 s (79 atoms, 5 steps) to 2.0 min (79 atoms, 9 steps) on 16 vCPUs (AMD EPYC), summing to 6.7 min.", "r²SCAN single point, 16 runs: from 21 s (40 atoms, 96 k-points) to 2.0 min (79 atoms, 48 k-points) on 16 vCPUs (AMD EPYC), summing to 15 min.", "r²SCAN single point (40 atoms, 16 k-points): 20 s on 4 vCPUs (AMD EPYC).", "Together these used 6.2 vCPU-hours.", "Its runs, timed or not, include those on the perfect crystal, but not any shared ones behind its element's energy."]}}